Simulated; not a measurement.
{"formula": "CeGdH2Br4", "space_group": "P-6m2", "property": "Mössbauer parameters", "of": {"nucleus": "155Gd"}, "method": {"name": "r²SCAN+rVV10", "program": "dft", "known_error": "In our tests its isomer shifts missed 17 measured ones by 0.02 mm/s on average, of a range of 0.7."}, "notes": ["The parameters are for atoms at rest. Velocities are for the γ ray of 86.5 keV. The coupling is eQVzz, for the ground level's tabulated quadrupole moment Q of +1270 mb (Stone, IAEA, INDC(NDS)-0833, 2021).", "The isomer shift is against a source in SmPd₃, from the density at the nucleus by a straight line that is fitted to the measured shifts of 17 sites. Thirteen of those sites are in closely related silicides, and none is in an oxide. In our tests on three metals, Vzz was 0.4 to 1.6 times the measured one.", "Spin–orbit coupling is left out, which can move the gradients at and beside Ce and Gd. In our tests it moved some heavy elements' by next to nothing, and Bi's in Bi₂Se₃ by over half.", "The gradients are those of the magnetic state, whose order, uneven filling of the orbitals or slight distortion can give a site a gradient or an asymmetry that the structure's symmetry forbids.", "The remaining notes are on the crystal's structure and ground state.", "r²SCAN leaves the 4f electron of trivalent Ce at the Fermi level, which can make an insulator a metal. A partly filled 4f shell has several states in r²SCAN, and a calculation can end in one that is up to 0.1 eV per atom above the lowest.", "Beside the open 4f shell of trivalent Ce, Eu or Yb, the gap in r²SCAN+rVV10 usually opens at the 4f levels, and was 4 to 8 times too narrow in our tests on five oxides.", "r²SCAN+rVV10 can choose the wrong magnetic order, or give one to a crystal that really has none."], "caution": "The crystal's structure or ground state is in some doubt; see the notes after the results.", "values": {"sites": {"Gd": {"isomer_shift_mm_per_s": 0.63, "quadrupole_coupling_mm_per_s": 4.33, "Vzz_1e21_V_per_m2": 9.83, "asymmetry": 0.06, "Vzz_axis": "along c"}}}, "structure": {"cell": {"a": 3.947, "c": 13.972}, "sites": [["Ce", "1a", 0, 0, 0], ["Gd", "1b", 0, 0, 0.5], ["H", "1c", "1/3", "2/3", 0], ["H", "1f", "2/3", "1/3", 0.5], ["Br", "2h", "1/3", "2/3", 0.3647], ["Br", "2i", "2/3", "1/3", 0.1413]], "relaxed_in": "r²SCAN+rVV10", "starting_structure": "a calculated one from the Open Quantum Materials Database"}, "ground_state": {"method": "r²SCAN+rVV10", "program": "dft", "energy_above_hull_meV_per_atom": 7, "magnetic_order": "ferrimagnetic", "kind_of_order_is_decided_in_this_method": false}, "notes_on_the_results": {"notes": ["No hyperfine field is given, since in our tests at Eu and Gd its contact part was 3 to 8 times the whole measured field.", "The remaining notes are on the crystal's structure and ground state.", "The magnetic order is undecided, since the lowest states are too close to rank with confidence.", "A distortion to a lower symmetry strains the crystal by up to 0.2% and shifts atoms by up to 0.01 Å, which is averaged out in the structure that is given."]}, "run_times": {"this_property": ["r²SCAN+rVV10 single point with electric field gradients (16 atoms, 96 k-points, spin-polarised): 2.7 min on 16 vCPUs (Intel Xeon)."]}}